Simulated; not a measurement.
{"film": "amorphous La₂Si₂O₇", "guest": "Ba", "charge": "+2", "method": "Plane-wave PAW DFT in our DFT code, at Γ, in fixed periodic cells with one added atom of the guest. Many starts were proposed by a learned potential, and r²SCAN found every structure here, with a cutoff of 330 eV, coarse grids and a held total spin. Energies are single points at those structures, with a free spin and the program's search for lower electronic states, in r²SCAN, r²SCAN+rVV10 and PBEsol at 570 eV, and in HSE06 and DD-PBE0 at 510 eV. (The cutoffs are smooth, and the program's warnings quote their upper ends, 10% higher.) Another method may prefer another site, spin or path than r²SCAN's. DD-PBE0 is PBE0 with 1/ε∞ of exact exchange, here 0.31. A full shell with a wide gap was tested for a magnetic state only in r²SCAN. There is no spin–orbit coupling, and no thermal or zero-point term. A cell's highest filled and lowest empty Kohn–Sham levels are given where they lie at the guest, shifted for its images, which can put them outside the gap.", "cells": "The film is modelled by 6 periodic cells, with no surface, which were chosen from 8 for a low energy, a wide gap and few dangling bonds. First the learned potential PET-MAD-S 1.6 quenched them from the melt at a median rate of about 70 K/ps, with springs to keep hot anions from pairing. r²SCAN, in an earlier build of our DFT code, then aged each by keeping whichever of over 100 local disturbances lowered it, and r²SCAN+rVV10 relaxed it to zero stress. This record uses 2 of them.", "check_against_measurements": "This film and charge haven't been checked. In the method's main check, which it missed, singly charged ions' barriers in SiO₂ and As₂Se₃ were about a quarter too low. Six looser comparisons were from 56% too low to 31% too high, and four disputed or doubtful measurements were missed by factors of 2 to 9.", "known_errors": "Cells' barriers scatter by a median 21% of their mean. A missed chain leaves a barrier too high, and a missed site too low. Searched twice as hard from another seed, 11 barriers under 2.8 eV moved by a mean of 7% (37% at worst). Higher ones are usually too high: 11 moved by a mean of 12% (39% at worst), mostly downwards. The RPA, at r²SCAN's structures, differed from 113 full shells' barriers by a mean of 4%, and VASP's r²SCAN from 14 barriers by 1%. In cells four times as large, 9 barriers at charge +1 moved by a mean of 1.4%, and 3 other saddles weren't found again. Real films have rarer and deeper traps, and other defects, than a few small cells do.", "film_alone": {"atoms_in_a_cell": {"La": 20, "O": 70, "Si": 20}, "density_g_per_cm3": 4.71, "r²SCAN_permittivity_at_Γ_as_a_median_of_three_cells": {"static": 13.55, "optical": 3.24}, "gap_at_Γ_eV": {"r²SCAN": 4.78, "r²SCAN+rVV10": 4.72, "PBEsol": 4.19, "HSE06": 6.01, "DD-PBE0": 7.32}}, "definitions": "A cell's barrier is the highest top on the lowest chain of hops found that takes the guest from its lowest site to a site at least 10 Å away, and counts from the lowest site. The search, in r²SCAN, pulled the guest from the low sites in many directions, ran elastic bands between some of them, converged the saddles that mattered, and relaxed to both sides of each. The other methods were run only at the first site and r²SCAN's one or two highest tops, so they can miss their own highest. It's that atom's own barrier, with no field and no other defect. The charge is the whole cell's, and the barrier has no correction for its images. The film's strain energy is that of its atoms as they stand, with the guest taken away, over the untouched film. Its lasting change compares the last site with the first, each emptied and relaxed. Two of the film's atoms count as bonded up to 0.33 Å over their covalent radii's sum, unless both are Si, Ge, B or P and they share two or more N, O or C neighbours. A bond is listed as broken or made only if their distance also changes by over 0.5 Å, and a metal's contacts with metals, Si or Ge aren't listed.", "this_charge's_mean_energy_over_the_stablest_at_mid-gap_eV": {"r²SCAN": 0.0, "HSE06": 0.0}, "mean_barrier_eV": {"r²SCAN": 3.31, "r²SCAN+rVV10": 3.34, "PBEsol": 2.87, "HSE06": 3.15, "DD-PBE0": 3.15}, "methods_spread_percent_of_r²SCAN's": 14, "methods_agree_on_the_cells'_order": true, "rates": {"about": "log₁₀ of the rate a second of such a move, from each method's mean barrier, with an assumed prefactor of 10¹³ a second, no field, and the film and the charge unchanged. An error of 0.2 eV is 1.5 powers of ten at 400 °C.", "100 °C": {"r²SCAN": -31.7, "r²SCAN+rVV10": -32.1, "PBEsol": -25.8, "HSE06": -29.5, "DD-PBE0": -29.5, "r²SCAN's_slowest_and_fastest_cells": [-41.8, -21.5]}, "400 °C": {"r²SCAN": -11.8, "r²SCAN+rVV10": -12.0, "PBEsol": -8.5, "HSE06": -10.6, "DD-PBE0": -10.6, "r²SCAN's_slowest_and_fastest_cells": [-17.4, -6.1]}}, "by_cell": {"cell 1": {"search": "7 paths that a learned potential proposed, 391 pulls and 15 bands met 229 sites and 53 converged saddles, in 25,441 force calls, of which the last 9,355 gained little or nothing.", "barrier_eV": {"r²SCAN": 4.06, "r²SCAN+rVV10": 4.08, "PBEsol": 3.46, "HSE06": 3.87, "DD-PBE0": 3.87}, "r²SCAN": {"lowest_site": {"film's_bonds_changed": {"broken": {"La–O": 21}, "made": {"La–O": 22}}, "neighbours_Å": "O 2.50, O 2.61, O 2.77, O 2.86, O 2.98, O 3.02, O 3.02, O 3.11, O 3.28", "guest's_Bader_charge_e": 1.66, "cell's_moment_μB": 0, "film's_strain_energy_eV": 3.4, "atoms_within_3.6_Å_of_the_guest_xyz": "O 1.08 1.84 1.31; O 2.54 -0.52 -0.24; O -1.83 -1.07 1.79; O -0.27 -1.41 -2.48; O 1.33 1.98 -1.79; O -2.48 1.35 -1.06; O -0.68 -2.92 0.39; O -1.83 1.92 1.62; Si -2.15 -2.33 0.77; O 1.94 -1.19 2.36; Si -2.27 2.39 0.14; Si 3.08 -0.75 1.27; O -2.89 -1.85 -0.58; O -0.99 3.35 -0.41"}, "highest_top": {"distance_from_the_lowest_site_Å": 1.9, "film's_bonds_changed_since_then": {"broken": {"La–O": 25}, "made": {"La–O": 25}}, "neighbours_Å": "O 2.54, O 2.54, O 2.55, O 2.66, O 2.71, O 2.91, O 2.99, O 3.02, La 3.21", "guest's_Bader_charge_e": 1.55, "cell's_moment_μB": 0, "film's_strain_energy_eV": 3.97, "atoms_within_3.6_Å_of_the_guest_xyz": "O -0.55 -2.11 1.31; O -2.23 0.75 0.96; O -0.54 -1.17 -2.20; O 2.17 1.46 -0.48; O -0.01 1.56 -2.21; O -0.51 2.62 1.17; Si 1.59 1.40 -2.00; O 1.91 -0.23 -2.30; O 1.43 -2.45 -1.02; Si 0.99 -1.63 -2.35; La 0.32 -0.66 3.12; Si -1.81 1.90 2.02; O 2.75 -0.61 2.00"}, "hops": [{"top_eV": 0.33, "neighbours_at_the_top_Å": "O 2.49, O 2.63, O 2.85, O 2.86, O 2.96, O 3.10, O 3.12, O 3.16, O 3.31", "next_site_eV": 0.0, "neighbours_there_Å": "O 2.50, O 2.60, O 2.77, O 2.86, O 2.99, O 3.02, O 3.02, O 3.11, O 3.28", "guest_moves_Å": 0.0, "film's_largest_move_Å": 2.8, "lesser_sites_passed": 1}, {"top_eV": 1.57, "neighbours_at_the_top_Å": "O 2.58, O 2.65, O 2.77, O 2.77, O 2.85, O 2.86, O 2.92, O 3.23", "next_site_eV": 0.9, "neighbours_there_Å": "O 2.60, O 2.72, O 2.74, O 2.75, O 2.92, O 2.92, O 2.99, O 3.12, O 3.13", "guest_moves_Å": 0.5, "film's_largest_move_Å": 3.4, "lesser_sites_passed": 6}, {"top_eV": 3.64, "neighbours_at_the_top_Å": "O 2.54, O 2.68, O 2.71, O 2.79, O 2.91, O 2.92, O 2.93, O 2.98, O 3.07, O 3.10, La 3.31", "next_site_eV": 2.9, "neighbours_there_Å": "O 2.63, O 2.67, O 2.74, O 2.75, O 2.80, O 2.87, O 2.90, O 3.10, O 3.20, O 3.26", "guest_moves_Å": 0.7, "film's_largest_move_Å": 3.6, "lesser_sites_passed": 3}, {"top_eV": 4.06, "neighbours_at_the_top_Å": "O 2.54, O 2.54, O 2.55, O 2.66, O 2.71, O 2.91, O 2.99, O 3.02, La 3.21", "next_site_eV": 0.61, "neighbours_there_Å": "O 2.48, O 2.55, O 2.73, O 2.77, O 2.83, O 2.83, O 2.85, O 3.02, O 3.32, O 3.35", "guest_moves_Å": 6.2, "film's_largest_move_Å": 2.5, "lesser_sites_passed": 5}, {"top_eV": 3.52, "neighbours_at_the_top_Å": "O 2.53, O 2.61, O 2.70, O 2.72, O 2.78, O 2.91, O 2.93, O 2.95, O 3.03", "next_site_eV": 2.61, "neighbours_there_Å": "O 2.52, O 2.55, O 2.58, O 2.64, O 2.66, O 2.82, O 3.15, O 3.34", "guest_moves_Å": 5.7, "film's_largest_move_Å": 1.3, "lesser_sites_passed": 5}, {"top_eV": 3.77, "neighbours_at_the_top_Å": "O 2.36, O 2.38, O 2.48, O 2.60, O 3.08, La 3.18, La 3.22", "next_site_eV": 0.99, "neighbours_there_Å": "O 2.49, O 2.58, O 2.60, O 2.67, O 2.71, O 2.80, O 2.84", "guest_moves_Å": 4.6, "film's_largest_move_Å": 1.0, "lesser_sites_passed": 1}], "film's_bonds_changed_at_the_end": {"broken": {"La–O": 22}, "made": {"La–O": 19}}, "lasting_change_in_the_film_eV": -2.02}}, "cell 2": {"search": "18 paths that a learned potential proposed, 1227 pulls (25 of them drawing together atoms of the film that had lost a bond) and 52 bands met 243 sites and 94 converged saddles, in 44,157 force calls, of which the last 7,488 gained little or nothing. It had gone on from a lower site that was found after it first ended.", "barrier_eV": {"r²SCAN": 2.55, "r²SCAN+rVV10": 2.6, "PBEsol": 2.29, "HSE06": 2.42, "DD-PBE0": 2.43}, "r²SCAN": {"lowest_site": {"film's_bonds_changed": {"broken": {"La–O": 8, "Si–O": 1}, "made": {"La–O": 8, "Si–O": 1}}, "neighbours_Å": "O 2.59, O 2.67, O 2.68, O 2.70, O 2.70, O 2.86, O 2.94, O 3.00, O 3.14", "guest's_Bader_charge_e": 1.62, "cell's_moment_μB": 0, "film's_strain_energy_eV": 2.06, "atoms_within_3.6_Å_of_the_guest_xyz": "O 0.22 -0.55 -2.52; O -2.29 0.71 -1.17; O -0.60 -0.75 2.50; O 2.34 -1.29 0.37; O 1.40 1.53 1.73; O -1.19 2.21 1.37; O -2.54 -1.46 0.21; O 2.65 0.89 -1.07; O -0.46 2.34 -2.04; Si 0.37 2.80 1.71; Si 3.25 -0.59 -0.73; Si -3.30 -0.55 -0.88; Si -2.04 2.22 -1.80"}, "highest_top": {"distance_from_the_lowest_site_Å": 8.3, "film's_bonds_changed_since_then": {"broken": {"La–O": 18, "Si–O": 1}, "made": {"La–O": 18, "Si–O": 1}}, "neighbours_Å": "O 2.53, O 2.57, O 2.57, O 2.61, O 2.64, O 2.66, O 3.12", "guest's_Bader_charge_e": 1.61, "cell's_moment_μB": 0, "film's_strain_energy_eV": 3.94, "atoms_within_3.6_Å_of_the_guest_xyz": "O -0.97 -1.47 1.82; O 1.19 2.17 -0.69; O -2.21 -1.03 -0.83; O 1.60 0.14 2.06; O 2.11 -0.22 -1.57; O -1.19 1.14 2.09; Si 1.78 1.32 -1.96; O 0.46 1.03 -2.90; Si -1.89 -0.27 2.48; La 0.85 -3.09 1.48"}, "hops": [{"top_eV": 1.52, "neighbours_at_the_top_Å": "O 2.42, O 2.44, O 2.65, O 2.71, O 2.72, O 3.02, O 3.20", "next_site_eV": 1.23, "neighbours_there_Å": "O 2.48, O 2.50, O 2.61, O 2.69, O 2.70, O 2.72, O 2.85, O 3.09, La 3.30", "guest_moves_Å": 5.4, "film's_largest_move_Å": 2.0, "lesser_sites_passed": 5}, {"top_eV": 2.53, "neighbours_at_the_top_Å": "O 2.37, O 2.52, O 2.53, O 2.65, O 2.87, O 3.15, O 3.23, O 3.24", "next_site_eV": 1.29, "neighbours_there_Å": "O 2.58, O 2.60, O 2.66, O 2.66, O 2.71, O 3.30, O 3.32, La 3.52", "guest_moves_Å": 5.3, "film's_largest_move_Å": 2.5, "lesser_sites_passed": 1}, {"top_eV": 2.52, "neighbours_at_the_top_Å": "O 2.55, O 2.58, O 2.58, O 2.61, O 2.74, O 2.84, O 2.85, O 3.13", "next_site_eV": 2.08, "neighbours_there_Å": "O 2.51, O 2.55, O 2.58, O 2.62, O 2.89, O 2.90, O 2.91, O 2.98, O 3.03", "guest_moves_Å": 2.8, "film's_largest_move_Å": 2.3, "lesser_sites_passed": 1}, {"top_eV": 2.55, "neighbours_at_the_top_Å": "O 2.53, O 2.57, O 2.57, O 2.61, O 2.64, O 2.66, O 3.12", "next_site_eV": 1.87, "neighbours_there_Å": "O 2.44, O 2.51, O 2.70, O 2.72, O 2.78, O 2.88, O 3.11, O 3.28, La 3.32", "guest_moves_Å": 3.0, "film's_largest_move_Å": 2.3, "lesser_sites_passed": 1}], "film's_bonds_changed_at_the_end": {"broken": {"La–O": 20, "Si–O": 1}, "made": {"La–O": 21, "Si–O": 1}}, "lasting_change_in_the_film_eV": -0.2}}}, "run_times": ["further relaxations at one charge, in r²SCAN at the searches' cutoff, in our DFT code, 2 runs (111 atoms): 71 to 73 s each on one H100.", "a stretch of the search for hops, in r²SCAN at the searches' cutoff, in our DFT code, 8 runs (111 atoms): 333 to 2,818 s each on one H100.", "searches for saddles and their ends with a learned potential, and not DFT, 6 runs (111 atoms): 218 to 701 s each on one shared H100.", "saddles from proposed paths, in r²SCAN at the searches' cutoff, in our DFT code, 3 runs (111 atoms): 95 to 313 s each on one H100.", "single points in r²SCAN, with the search for lower states, in our DFT code, 9 runs (110 to 111 atoms): 130 to 546 s each on 8 vCPUs (AMD EPYC 9755).", "single points in r²SCAN, then r²SCAN+rVV10, then PBEsol, with the search for lower states, in our DFT code, 5 runs (111 atoms): 107 to 143 s each on 8 vCPUs (AMD EPYC 9755).", "single points in HSE06, then DD-PBE0, with the search for lower states, in our DFT code, 5 runs (111 atoms): 16 to 22 s each on one H100.", "relaxations of the film with the guest taken out, in r²SCAN at the searches' cutoff, in our DFT code, 3 runs (110 atoms): 342 to 539 s each on 4 vCPUs (AMD EPYC 9755)."]}